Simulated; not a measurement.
{"material": "amorphous Hf₆₄Al₂₉Zr₇ oxide", "family": "amorphous high-κ oxides", "design": {"base": "Hf", "second": "Al", "second_percent": 29, "third": "Zr", "third_percent": 7, "fourth": null, "fourth_percent": 0, "nitrogen": 0}, "nominal_atomic_percent": {"Al": 10.16, "Hf": 22.42, "O": 64.97, "Zr": 2.45}, "method": "One cell of this glass, which learned potentials quenched from the melt and DFT then relaxed. One cell's values scatter about the glass's. Springs kept the hot anions from pairing. So fast a quench leaves more disorder than a real glass has, and the composition may really crystallise or unmix. VASP then calculated the cells in r²SCAN+rVV10 at one k-point, without spin. A cell counts as relaxed if no force is over 0.15 eV/Å. A learned potential proposes how the ions follow a strain or a field, and directions in which it slides are pinned. That can leave one cell's modulus a fifth too high. The moduli are Voigt's averages, an upper bound. Neighbours are counted within 1.32 times the cation's usual distance to its three nearest anions, and their means are over the cations. The mean bond length averages each kind of bond's median. The formation energy is from the elements' crystals and molecules, whose runs had their own cutoff and k-meshes, with no correction. The electrons' responses are plain r²SCAN's. The spectrum is of independent electrons on a finer mesh, with the empty bands raised by HSE06's shift. Tauc's line is fitted where α is 30,000 to 200,000 per cm, and no gap is given where it ends well below the cells' lowest transitions. The index is at 633 nm, from ε∞ in a finite field, with that spectrum's dispersion.", "check_against_measurements": {"summary": "Against measurements on dense films and bulk glasses of oxides and oxynitrides, this method's mean error, and its root-mean-square error in a change, were: density 1% low and 5% (45 cases); Young's modulus 18% low and 21% (29 cases); index 1% high and 3% (34 cases); dielectric constant κ 3% low and 37% (76 cases); Tauc gap 13% low and 23% (31 cases, and 1 with no value). Over amorphous materials of all sorts, they were 1% high and 2% for 50 bond lengths, and 1% high and 13% for 53 coordination numbers. No formation energy or thermal conductivity was compared.", "properties": {"density": {"bar": "met", "least_change_taken_as_resolved": "12%"}, "Young's modulus": {"bar": "missed, with an error in a change of 21% (23% among films), against a bar of 11% and 64% for predicting no change", "least_change_taken_as_resolved": "26%"}, "refractive index": {"bar": "missed, with an error in a change of 4.1% among films, against a bar of 3.5% and 19% for predicting no change", "least_change_taken_as_resolved": "7%"}, "dielectric constant κ": {"bar": "missed, with an error in a change of 37% (45% among films), against a bar of 15% and 90% for predicting no change", "least_change_taken_as_resolved": "57%"}, "Tauc gap": {"bar": "missed, with an error in a change of 23%, against a bar of 9% and 39% for predicting no change", "least_change_taken_as_resolved": "26%"}, "mean bond length": {"bar": "missed, with an error in a change of 2.7% among films, against a bar of 2% and 22% for predicting no change", "least_change_taken_as_resolved": "4%"}, "mean coordination number": {"bar": "missed, with an error in a change of 13% (15% among films), against a bar of 10% and 69% for predicting no change", "least_change_taken_as_resolved": "17%"}}}, "atoms_in_the_cell": {"Al": 10, "Hf": 22, "O": 65, "Zr": 3}, "density_g_per_cm3": 8.005, "youngs_modulus_gpa": 174.242, "mean_coordination": 6.086, "mean_bond_length_angstrom": 2.048, "formation_energy_ev_per_atom": -3.599, "static_dielectric_constant": 18.917, "refractive_index": 2.044, "tauc_gap_ev": 5.305, "bulk_modulus_gpa": 144.297, "shear_modulus_gpa": 67.081, "electronic_dielectric_constant": 4.065, "hse06_gap_between_levels_at_gamma_ev": 4.98, "failures": [], "structure_from_the_learned_potential": {"cubic_cell_side_angstrom": 10.504, "positions_angstrom": {"Al": [[0.839, 6.864, 7.385], [9.5, 10.173, 9.957], [5.544, 4.573, 10.414], [4.231, 8.971, 2.906], [3.937, 3.865, 2.725], [3.131, 3.346, 10.412], [10.275, 6.974, 10.301], [3.277, 6.694, 0.437], [5.376, 1.18, 3.129], [6.883, 0.236, 0.962]], "Hf": [[10.235, 3.711, 7.76], [0.106, 2.285, 0.196], [7.173, 2.099, 8.754], [6.626, 5.912, 3.622], [8.964, 1.274, 2.711], [6.991, 5.74, 7.334], [8.342, 4.545, 0.516], [1.169, 5.069, 1.707], [7.025, 2.768, 5.721], [9.744, 0.896, 5.858], [2.14, 2.993, 5.746], [6.653, 8.893, 4.845], [4.046, 8.241, 7.674], [4.483, 0.696, 6.116], [6.636, 7.457, 10.104], [2.101, 1.067, 8.511], [1.998, 1.512, 2.993], [3.117, 5.969, 4.449], [8.942, 8.568, 7.277], [3.245, 5.298, 8.213], [1.53, 9.161, 1.309], [4.295, 10.251, 10.386]], "O": [[5.321, 9.175, 6.352], [9.117, 3.062, 9.408], [0.258, 8.677, 3.038], [5.741, 7.79, 3.291], [6.993, 5.093, 1.881], [8.631, 0.685, 0.587], [1.176, 6.356, 4.374], [6.993, 5.488, 9.487], [2.736, 1.213, 4.926], [8.654, 10.085, 8.469], [7.479, 7.595, 8.223], [10.169, 7.245, 6.029], [2.632, 10.108, 2.762], [3.516, 8.319, 1.289], [3.43, 1.586, 10.003], [0.178, 1.34, 4.096], [2.541, 5.088, 10.393], [3.016, 5.681, 2.365], [6.914, 1.463, 2.301], [7.658, 4.584, 4.887], [4.92, 6.353, 7.474], [8.217, 9.754, 5.832], [0.52, 0.741, 1.63], [3.101, 4.78, 6.151], [5.1, 10.197, 4.147], [5.445, 2.107, 4.738], [6.146, 1.314, 7.098], [9.272, 2.984, 1.613], [7.278, 8.955, 0.806], [10.373, 7.607, 8.635], [3.0, 7.14, 9.108], [8.589, 6.794, 0.517], [0.751, 1.887, 6.969], [10.121, 4.996, 2.914], [1.716, 3.062, 1.328], [5.057, 6.337, 0.258], [8.469, 6.953, 3.562], [3.35, 2.186, 7.173], [4.384, 3.996, 9.116], [1.162, 5.227, 7.864], [1.264, 7.079, 0.89], [8.664, 2.218, 7.064], [0.304, 9.695, 6.192], [5.145, 10.293, 1.689], [3.206, 8.004, 4.191], [6.131, 0.71, 9.906], [5.149, 8.734, 9.339], [2.297, 7.552, 6.623], [0.212, 3.94, 5.672], [2.39, 3.696, 3.798], [8.967, 5.203, 7.231], [4.874, 4.908, 3.895], [3.329, 10.18, 7.612], [8.297, 1.718, 4.577], [0.281, 0.723, 9.427], [3.936, 2.039, 2.64], [8.139, 9.828, 3.186], [2.306, 9.869, 10.083], [10.101, 8.833, 0.422], [6.813, 3.264, 10.353], [6.605, 3.765, 7.476], [6.937, 7.029, 5.64], [4.46, 3.806, 1.076], [10.332, 5.099, 0.075], [1.425, 2.99, 9.226]], "Zr": [[8.85, 8.296, 2.163], [1.197, 8.406, 4.832], [9.718, 5.47, 4.795]]}}, "structure_relaxed_by_dft": {"cubic_cell_side_angstrom": 10.456, "positions_angstrom": {"Al": [[0.873, 6.888, 7.373], [9.398, 10.084, 9.833], [5.53, 4.486, 10.392], [4.215, 8.934, 2.898], [3.866, 3.834, 2.7], [3.09, 3.305, 10.341], [10.19, 6.952, 10.235], [3.235, 6.629, 0.436], [5.358, 1.189, 3.114], [6.848, 0.257, 0.943]], "Hf": [[10.215, 3.715, 7.739], [0.104, 2.203, 0.164], [7.18, 2.034, 8.715], [6.55, 5.822, 3.503], [8.926, 1.287, 2.709], [7.007, 5.727, 7.406], [8.333, 4.475, 0.51], [1.12, 5.029, 1.677], [6.979, 2.799, 5.728], [9.693, 0.918, 5.841], [2.114, 2.961, 5.697], [6.734, 8.886, 4.781], [4.093, 8.191, 7.612], [4.485, 0.682, 6.069], [6.584, 7.399, 10.17], [2.084, 1.018, 8.433], [1.973, 1.478, 2.962], [3.085, 5.96, 4.439], [8.772, 8.459, 7.172], [3.251, 5.246, 8.149], [1.509, 9.108, 1.27], [4.264, 10.172, 10.337]], "O": [[5.34, 9.125, 6.289], [9.087, 3.048, 9.372], [0.252, 8.625, 3.015], [5.688, 7.706, 3.347], [6.889, 4.98, 1.822], [8.591, 0.711, 0.521], [1.155, 6.326, 4.352], [6.961, 5.421, 9.504], [2.73, 1.175, 4.892], [8.507, 10.052, 8.37], [7.511, 7.52, 8.417], [10.176, 7.267, 5.996], [2.631, 10.046, 2.72], [3.501, 8.268, 1.268], [3.362, 1.545, 9.96], [0.186, 1.328, 4.067], [2.498, 5.039, 10.331], [2.955, 5.654, 2.339], [6.89, 1.476, 2.282], [7.487, 4.711, 4.974], [4.951, 6.299, 7.347], [8.224, 9.846, 5.777], [0.504, 0.685, 1.608], [3.089, 4.732, 6.099], [5.115, 10.158, 4.121], [5.424, 2.125, 4.709], [6.134, 1.317, 7.047], [9.296, 2.975, 1.616], [7.267, 8.937, 0.841], [10.288, 7.603, 8.574], [3.013, 7.079, 9.032], [8.542, 6.729, 0.613], [0.752, 1.906, 6.939], [9.966, 5.106, 2.865], [1.686, 3.022, 1.308], [5.004, 6.249, 0.287], [8.283, 7.001, 3.623], [3.331, 2.16, 7.123], [4.371, 3.942, 9.067], [1.175, 5.227, 7.805], [1.239, 7.037, 0.856], [8.635, 2.235, 7.037], [0.374, 9.704, 6.166], [5.133, 10.227, 1.688], [3.193, 7.986, 4.165], [6.061, 0.681, 9.846], [5.137, 8.644, 9.32], [2.338, 7.508, 6.563], [0.18, 3.934, 5.623], [2.319, 3.659, 3.749], [8.971, 5.221, 7.207], [4.806, 4.873, 3.861], [3.369, 10.113, 7.586], [8.29, 1.847, 4.538], [0.249, 0.669, 9.318], [3.904, 2.012, 2.634], [8.106, 9.807, 3.185], [2.275, 9.783, 9.992], [10.026, 8.787, 0.395], [6.802, 3.179, 10.331], [6.626, 3.742, 7.517], [7.33, 7.325, 5.972], [4.406, 3.75, 1.067], [10.274, 5.086, 0.004], [1.414, 2.956, 9.169]], "Zr": [[8.826, 8.252, 2.165], [1.208, 8.419, 4.81], [9.659, 5.511, 4.808]]}}, "run_times": ["melt and quench on the learned potential PET-MAD-S 1.6 (with VASP's single points, to correct its pressure), 6 runs (97 to 100 atoms): 6,585 to 10,537 s each on 4 vCPUs (AMD EPYC).", "r²SCAN+rVV10 relaxation in VASP, 6 runs (97 to 100 atoms): 393 to 998 s each on 16 vCPUs (AMD EPYC, Intel Xeon).", "r²SCAN response to a field in VASP, 4 runs (97 to 100 atoms): 861 to 1,939 s each on 16 vCPUs (AMD EPYC, Intel Xeon).", "r²SCAN+rVV10 force constants in VASP, 4 runs (97 to 100 atoms): 506 to 724 s each on 16 vCPUs (AMD EPYC, Intel Xeon).", "r²SCAN+rVV10 elastic constants in VASP, 5 runs (97 to 100 atoms): 1,069 to 1,395 s each on 16 vCPUs (AMD EPYC, Intel Xeon).", "HSE06 levels in VASP, 4 runs (97 to 100 atoms): 140 to 329 s each on 16 vCPUs (AMD EPYC, Intel Xeon).", "r²SCAN optical spectrum in VASP, 4 runs (97 to 100 atoms): 426 to 978 s each on 16 vCPUs (AMD EPYC, Intel Xeon).", "r²SCAN+rVV10 elastic constants in VASP, with no result: 1,427 s on 16 vCPUs (AMD EPYC)."]}